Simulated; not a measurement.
{"formula": "CsRb2AcF6", "space_group": "C2/m", "property": "band gap", "method": {"name": "HSE06, without phonons or spin–orbit coupling, but for the values that name the coupling", "program": "dft"}, "notes": ["The change that spin–orbit coupling makes to the gap is from HSE06 made self-consistent with it."], "values": {"band_gap_eV": 7.17, "gap_type": "direct", "valence_top_at": "Γ", "conduction_bottom_at": "Γ", "least_direct_gap_eV": 7.17, "band_gap_with_spin_orbit_eV": 6.92, "least_direct_gap_with_spin_orbit_eV": 6.92}, "structure": {"cell": {"a": 12.197, "b": 7.122, "c": 7.06, "beta": 124.5}, "sites": [["Cs", "2a", 0, 0, 0], ["Rb", "4i", 0.2488, 0, 0.7085], ["Ac", "2d", 0, 0.5, 0.5], ["F", "4i", 0.2876, 0, 0.1326], ["F", "8j", 0.0881, 0.2684, 0.3704]], "relaxed_in": "r²SCAN", "starting_structure": "a calculated one from the Alexandria database"}, "ground_state": {"method": "r²SCAN", "program": "dft", "energy_above_hull_meV_per_atom": 88, "band_gap_eV": 5.99, "band_gap_with_spin_orbit_eV": 5.78, "magnetic_order": "none"}, "notes_on_the_results": {"on_the_method": {"known_error": "In our tests on 19 halides to which it gave over 6 eV, HSE06 was 2 eV narrower than the measured gap on average."}}, "run_times": {"this_property": ["HSE06 single point with band energies (10 atoms, 3×3×3 k-mesh, bands at 5 k-points): 20 s on 16 vCPUs (Intel Xeon).", "HSE06 single point (10 atoms, 16 k-points): 10 s on 16 vCPUs (AMD EPYC).", "HSE06+SOC single point (10 atoms, 16 k-points): 93 s on 32 vCPUs (Intel Xeon).", "Together these used 58 vCPU-minutes."]}}